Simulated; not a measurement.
{"material": "amorphous Pb₅₀Ta₅₀ oxide", "nominal_atomic_percent": {"O": 63.64, "Pb": 18.18, "Ta": 18.18}, "how_its_cells_were_made": "The learned potential PET-MAD-S 1.6 cooled 6 melts of about 99 atoms (starting temperature 4300 to 4500 K) at 94 to 99 K/ps, with its pressure corrected to DFT's, to 45% of their starting temperature, and then to 300 K in a few ps. VASP, in r²SCAN+rVV10 without spin, then relaxed each glass's atoms and volume at 0 K. Springs kept the hot anions from pairing. So fast a quench leaves more disorder than a real glass has, and the composition may really crystallise or unmix.", "cells": 6, "density": {"method": "The volume that VASP's r²SCAN+rVV10 gave after the learned potential's quench.", "known_error": "It was 4% from the measured density (root mean square) in 45 oxide glasses and dense films.", "g_per_cm3": 7.98}, "thermal_conductivity": {"method": "Calculated by the harmonic theory of Allen and Feldman, in r²SCAN+rVV10 without spin, by our plane-wave PAW DFT code. That relaxed each cell's atoms again at its volume, to 0.003 eV/Å, and found its force constants by perturbation theory, at 500 eV and Γ. They were interpolated to 4×4×4 wavevectors, with the long-ranged forces of the Born charges. A mode's diffusivity sums its couplings to the others by the heat flux, and we gave that sum's delta function a Gaussian's standard deviation of 0.83 to 0.89 meV, which is four spacings of the lower half of the modes. The modes have Bose–Einstein statistics, and the structure is frozen at every temperature. Anharmonicity, the long free paths of sound waves, any electrons' heat and a film's interfaces are left out.", "known_error": "It usually reads low, and it failed its check on films. For about 55 bulk oxide glasses at room temperature, it gave a median 0.8 of the measured value, and 0.65 to 1.1 for eight in ten. About a quarter of those were measured as diffusivities, which we multiplied by our own heat capacities. For 19 oxide and nitride films the median was 0.8 too, but that range was 0.5 to 1.6, and it predicted the changes between one laboratory's films no better than assuming none. In–Zn and In–Ga–Zn oxides read 0.45 to 0.75, and no oxide of Hf or Zr could be checked. Other temperatures are nearly unchecked, and the cold values can be much lower still, as Si₃N₄'s was at 100 K.", "numerical_tests": "In tests on three to fourteen oxide cells each, other k-points, a higher cutoff or HSE06 moved the value at 300 K by under 2%. Twice the atoms moved Al₂O₃'s by 2%, and SiO₂'s by −1 ± 8%. VASP's force constants, with our own sum, agreed within 3% in two cells.", "cautions": ["Some of these results are doubtful; see the notes after them."], "at_300_k_w_per_m_k": 0.438, "its_standard_error_over_the_cells": 0.02, "by_cell_at_300_k_w_per_m_k": {"1": 0.479, "2": 0.397, "3": 0.455, "4": 0.476, "5": 0.431, "6": 0.388}, "thermal_diffusivity_at_300_k_mm2_per_s": 0.223, "by_temperature_w_per_m_k": {"100 K": 0.248, "150 K": 0.319, "200 K": 0.371, "250 K": 0.41, "300 K": 0.438, "400 K": 0.474, "500 K": 0.494, "600 K": 0.507}, "notes_on_the_results": {"cautions": ["In cells 2, 4, 5 and 6, some interpolated modes away from Γ are imaginary, and are left out."]}}, "minimum_thermal_conductivity": {"method": "Cahill and Pohl's formula, for comparison, with the speeds of sound from Voigt's averages of VASP's r²SCAN+rVV10 elastic constants. For those a learned potential proposed how the ions follow a strain.", "known_error": "For about 75 oxides and nitrides, the value at 300 K was a median 1.0 times the measured one, and 0.7 to 1.6 for eight in ten. Such cells' Young's moduli average about a fifth under the measured ones, so the speeds are probably a tenth low.", "longitudinal_and_transverse_speeds_km_per_s": [2.75, 1.45], "at_300_k_w_per_m_k": 0.47, "at_high_temperature_w_per_m_k": 0.48}, "thermodynamics": {"method": "Our harmonic sums over the same r²SCAN+rVV10 modes of our DFT code, at constant volume.", "known_error": "They weren't checked against measurements. They leave out anharmonicity, expansion, the glass transition and the configurational entropy.", "heat_capacity_j_per_g_k": {"100 K": 0.132, "150 K": 0.174, "200 K": 0.205, "250 K": 0.228, "300 K": 0.245, "400 K": 0.267, "500 K": 0.28, "600 K": 0.288}, "vibrational_entropy_at_300_k_j_per_k_and_mole_of_atoms": 27.0, "zero_point_energy_mev_per_atom": 58.8}, "vibrations": {"method": "Our sums over the same harmonic r²SCAN+rVV10 modes and Allen–Feldman diffusivities of our DFT code, with the cells pooled. A participation ratio is 1 where all atoms share a mode's energy equally.", "known_error": "They weren't checked against measurements. In four cells of various glasses, VASP's wavenumbers agreed within about 5 cm⁻¹ (root mean square). So small a cell describes the lowest band poorly, and overstates a localised mode's participation ratio.", "columns": ["per cent of the modes", "their mean diffusivity in mm²/s", "per cent of the conductivity at 300 K", "their mean participation ratio at Γ", "per cent of the infrared intensity at Γ, by the Born charges of every cell"], "by_wavenumber_per_cm": {"0 to 50": [8.2, 0.354, 16.3, 0.2, 0.5], "50 to 100": [14.9, 0.224, 18.6, 0.24, 2.3], "100 to 150": [10.1, 0.179, 9.8, 0.31, 3.1], "150 to 200": [8.0, 0.177, 7.6, 0.31, 2.6], "200 to 250": [7.8, 0.202, 8.1, 0.32, 5.0], "250 to 300": [6.9, 0.234, 7.9, 0.31, 9.1], "300 to 350": [6.6, 0.26, 7.9, 0.29, 9.7], "350 to 400": [5.9, 0.24, 6.1, 0.25, 6.0], "400 to 450": [4.5, 0.193, 3.5, 0.2, 5.6], "450 to 500": [3.8, 0.153, 2.2, 0.13, 6.6], "500 to 550": [3.2, 0.153, 1.7, 0.11, 7.3], "550 to 600": [3.2, 0.185, 1.8, 0.12, 9.1], "600 to 650": [4.1, 0.234, 2.6, 0.17, 12.4], "650 to 700": [3.7, 0.265, 2.4, 0.19, 8.6], "700 to 750": [2.2, 0.372, 1.8, 0.19, 5.7], "750 to 800": [1.9, 0.229, 0.9, 0.14, 2.6], "800 to 850": [2.5, 0.104, 0.5, 0.11, 1.9], "850 to 900": [1.8, 0.048, 0.1, 0.07, 1.4], "900 to 950": [0.6, 0.036, 0.0, 0.06, 0.4], "950 to 1000": [0.1, 0.005, 0.0, 0.04, 0.0]}}, "dielectric_response": {"method": "Perturbation theory in r²SCAN+rVV10 by our DFT code, on a shifted 2×2×2 mesh, with the ions' part from the harmonic modes at Γ. One soft mode can dominate that part in a cell, so these are medians over every cell.", "known_error": "These weren't themselves checked against measurements. In 356 oxide cells both constants were a median 2% above those of a method in VASP, whose static constant erred by about 25% against measured oxides. That one was 1.6 to 1.8 times too high for five of nine films with much La or Zr, and only 0.4 to 0.6 of the four highest measured constants, those of Nb₂O₅, SrTa₂O₆, LaLuO₃ and a bismuth borate.", "electronic_dielectric_constant": 4.43, "static_dielectric_constant": 22.7, "mean_born_charges_e": {"O": -2.48, "Pb": 3.16, "Ta": 5.54}}, "run_times": ["r²SCAN+rVV10 relaxation, perturbation theory with a field and Allen–Feldman sums in our DFT code, 6 runs (99 atoms): 674 to 809 s each on 16 vCPUs (AMD EPYC)."]}